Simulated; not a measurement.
{"material": "amorphous Sn₅₅Ga₃₅Zn₁₀ oxide", "family": "amorphous oxide semiconductors", "design": {"base": "Sn", "second": "Zn", "second_percent": 10, "third": "Ga", "third_percent": 35, "fourth": null, "fourth_percent": 0}, "nominal_atomic_percent": {"Ga": 12.84, "O": 63.3, "Sn": 20.18, "Zn": 3.67}, "method": "One cell of this glass, which learned potentials quenched from the melt and DFT then relaxed. One cell's values scatter about the glass's. Springs kept the hot anions from pairing. So fast a quench leaves more disorder than a real glass has, and the composition may really crystallise or unmix. VASP then calculated the cells in r²SCAN+rVV10 at one k-point, without spin. A cell counts as relaxed if no force is over 0.15 eV/Å. A learned potential proposes how the ions follow a strain or a field, and directions in which it slides are pinned. That can leave one cell's modulus a fifth too high. The moduli are Voigt's averages, an upper bound. Neighbours are counted within 1.32 times the cation's usual distance to its three nearest anions, and their means are over the cations. The mean bond length averages each kind of bond's median. The formation energy is from the elements' crystals and molecules, whose runs had their own cutoff and k-meshes, with no correction. The electrons' responses are plain r²SCAN's. ε∞ is from our DFT code, by perturbation theory on a 3×3×3 mesh, with the cells as VASP had relaxed them. The ions' part of κ is VASP's, with Born charges from a finite field at one k-point. The spectrum is VASP's, of independent electrons on a 3×3×3 mesh, with the empty bands raised by HSE06's shift. Tauc's line is fitted where α is 30,000 to 200,000 per cm, and no gap is given where it ends well below the cells' lowest transitions. The index is at 633 nm, from our DFT code's ε∞, with that spectrum's dispersion.", "check_against_measurements": {"summary": "Against measurements on dense films and bulk glasses of oxides and oxynitrides, this method's mean error, and its root-mean-square error in a change, were: density 1% low and 5% (45 cases); Young's modulus 18% low and 21% (29 cases); index 1% high and 3% (34 cases); dielectric constant κ 3% low and 37% (76 cases); Tauc gap 13% low and 23% (31 cases, and 1 with no value). Over amorphous materials of all sorts, they were 1% high and 2% for 50 bond lengths, and 1% high and 13% for 53 coordination numbers. No formation energy or thermal conductivity was compared. Those cases had ε∞ from VASP's finite field at one k-point, so the index and κ with our DFT code's ε∞ haven't been compared with measurements.", "properties": {"density": {"bar": "met", "least_change_taken_as_resolved": "12%"}, "Young's modulus": {"bar": "missed, with an error in a change of 21% (23% among films), against a bar of 11% and 64% for predicting no change", "least_change_taken_as_resolved": "26%"}, "refractive index": {"bar": "missed, with an error in a change of 4.1% among films, against a bar of 3.5% and 19% for predicting no change", "least_change_taken_as_resolved": "7%"}, "dielectric constant κ": {"bar": "missed, with an error in a change of 37% (45% among films), against a bar of 15% and 90% for predicting no change", "least_change_taken_as_resolved": "57%"}, "mean bond length": {"bar": "missed, with an error in a change of 2.7% among films, against a bar of 2% and 22% for predicting no change", "least_change_taken_as_resolved": "4%"}, "mean coordination number": {"bar": "missed, with an error in a change of 13% (15% among films), against a bar of 10% and 69% for predicting no change", "least_change_taken_as_resolved": "17%"}}}, "atoms_in_the_cell": {"Ga": 12, "O": 62, "Sn": 20, "Zn": 4}, "density_g_per_cm3": 6.18, "youngs_modulus_gpa": 139.061, "mean_coordination": 5.222, "mean_bond_length_angstrom": 2.006, "formation_energy_ev_per_atom": -1.82, "static_dielectric_constant": 13.326, "refractive_index": 2.065, "bulk_modulus_gpa": 120.416, "shear_modulus_gpa": 53.177, "electronic_dielectric_constant": 4.09, "hse06_gap_between_levels_at_gamma_ev": 2.564, "failures": [], "structure_from_the_learned_potential": {"cubic_cell_side_angstrom": 10.642, "positions_angstrom": {"Ga": [[10.49, 5.298, 2.304], [3.974, 9.339, 5.528], [3.332, 8.438, 2.387], [1.772, 8.213, 10.188], [7.459, 5.355, 1.084], [6.826, 1.675, 5.009], [6.055, 5.747, 9.114], [10.427, 5.242, 5.207], [1.266, 3.162, 7.114], [10.481, 0.639, 2.017], [2.904, 4.302, 3.974], [0.183, 8.256, 7.493]], "O": [[0.075, 2.049, 6.107], [8.336, 1.365, 10.443], [6.925, 8.011, 4.767], [3.426, 0.247, 4.574], [5.219, 2.42, 5.895], [0.879, 4.985, 6.702], [8.681, 5.736, 5.635], [3.611, 2.723, 2.853], [2.233, 3.055, 5.198], [8.237, 3.661, 0.952], [0.714, 2.351, 8.814], [3.887, 8.07, 6.907], [0.044, 7.593, 10.528], [1.316, 1.303, 2.919], [8.694, 0.726, 2.621], [6.385, 6.779, 7.458], [7.374, 8.948, 1.898], [0.407, 6.405, 3.903], [9.554, 8.596, 5.944], [10.606, 9.98, 0.805], [6.037, 0.256, 3.932], [5.076, 10.244, 6.774], [7.388, 9.176, 7.617], [5.068, 7.45, 1.87], [6.196, 4.108, 8.127], [10.49, 10.012, 8.081], [2.712, 7.359, 0.883], [3.999, 5.551, 8.145], [0.105, 2.22, 1.025], [3.957, 10.082, 1.693], [9.511, 7.016, 7.946], [9.658, 4.238, 3.72], [2.29, 0.61, 6.929], [0.003, 4.733, 0.245], [3.171, 3.17, 7.589], [5.988, 5.205, 5.165], [5.832, 9.941, 9.708], [6.969, 5.61, 2.852], [0.335, 10.352, 5.032], [7.725, 6.128, 10.045], [8.387, 1.223, 7.844], [4.02, 5.453, 2.997], [5.675, 4.984, 0.26], [9.518, 8.832, 3.213], [8.07, 0.247, 5.275], [1.726, 8.922, 3.026], [9.202, 4.18, 8.685], [5.594, 1.344, 1.208], [1.495, 4.399, 2.662], [3.412, 5.377, 5.517], [6.829, 2.759, 3.389], [4.164, 8.179, 4.131], [8.216, 8.792, 10.169], [1.55, 7.344, 8.544], [4.72, 1.616, 9.021], [1.396, 7.845, 6.07], [2.758, 1.652, 0.127], [9.138, 6.419, 1.585], [5.203, 7.393, 9.729], [2.936, 4.289, 0.307], [2.65, 9.801, 9.66], [7.881, 3.013, 5.76]], "Sn": [[4.215, 0.305, 10.487], [9.822, 2.947, 10.106], [9.65, 0.355, 6.476], [5.519, 6.7, 3.799], [1.995, 2.828, 1.53], [4.482, 0.95, 2.933], [2.572, 6.466, 7.033], [7.718, 4.413, 4.323], [1.621, 1.198, 4.905], [4.111, 1.329, 7.156], [9.695, 6.027, 9.658], [0.435, 8.382, 4.368], [7.72, 9.649, 3.712], [9.337, 8.482, 1.181], [5.473, 8.563, 8.078], [7.908, 10.446, 9.18], [4.84, 4.397, 6.661], [4.03, 5.822, 0.997], [8.014, 7.443, 6.521], [7.467, 1.953, 1.608]], "Zn": [[3.569, 3.227, 9.518], [1.385, 0.484, 8.827], [7.874, 3.246, 7.643], [6.266, 8.358, 0.448]]}}, "structure_relaxed_by_dft": {"cubic_cell_side_angstrom": 10.625, "positions_angstrom": {"Ga": [[10.464, 5.283, 2.293], [3.953, 9.331, 5.528], [3.33, 8.436, 2.391], [1.739, 8.235, 10.196], [7.436, 5.33, 1.083], [6.803, 1.661, 5.009], [6.036, 5.731, 9.097], [10.416, 5.216, 5.196], [1.264, 3.168, 7.113], [10.495, 0.614, 2.013], [2.898, 4.305, 3.963], [0.175, 8.255, 7.479]], "O": [[0.069, 2.066, 6.094], [8.349, 1.33, 10.433], [6.916, 7.985, 4.748], [3.421, 0.262, 4.568], [5.206, 2.413, 5.873], [0.88, 4.991, 6.713], [8.665, 5.716, 5.624], [3.619, 2.74, 2.836], [2.234, 3.06, 5.196], [8.225, 3.636, 0.944], [0.705, 2.35, 8.798], [3.867, 8.066, 6.917], [0.033, 7.549, 10.532], [1.338, 1.311, 2.913], [8.705, 0.724, 2.629], [6.356, 6.765, 7.433], [7.36, 8.982, 1.877], [0.407, 6.396, 3.894], [9.535, 8.579, 5.923], [10.623, 9.929, 0.791], [6.019, 0.238, 3.917], [5.081, 10.231, 6.761], [7.38, 9.148, 7.599], [5.075, 7.445, 1.867], [6.173, 4.091, 8.114], [10.443, 10.012, 8.083], [2.693, 7.363, 0.897], [3.98, 5.533, 8.149], [0.126, 2.193, 1.005], [3.944, 10.08, 1.689], [9.487, 7.0, 7.925], [9.638, 4.214, 3.704], [2.288, 0.596, 6.919], [10.62, 4.719, 0.255], [3.174, 3.16, 7.58], [5.971, 5.185, 5.159], [5.837, 9.928, 9.687], [6.949, 5.589, 2.854], [0.323, 10.348, 5.021], [7.709, 6.106, 10.02], [8.349, 1.225, 7.827], [4.011, 5.456, 2.981], [5.656, 4.964, 0.263], [9.501, 8.807, 3.202], [8.048, 0.239, 5.271], [1.723, 8.941, 3.036], [9.191, 4.169, 8.667], [5.595, 1.342, 1.203], [1.49, 4.395, 2.656], [3.399, 5.392, 5.508], [6.824, 2.74, 3.378], [4.155, 8.162, 4.136], [8.21, 8.751, 10.14], [1.531, 7.336, 8.548], [4.749, 1.616, 9.002], [1.407, 7.854, 6.062], [2.783, 1.67, 0.113], [9.096, 6.404, 1.6], [5.183, 7.382, 9.718], [2.917, 4.31, 0.288], [2.658, 9.795, 9.642], [7.878, 2.996, 5.752]], "Sn": [[4.226, 0.312, 10.47], [9.801, 2.934, 10.092], [9.629, 0.378, 6.461], [5.505, 6.682, 3.794], [1.998, 2.839, 1.509], [4.473, 0.963, 2.927], [2.56, 6.464, 7.039], [7.701, 4.392, 4.319], [1.619, 1.204, 4.897], [4.11, 1.327, 7.147], [9.677, 6.006, 9.629], [0.433, 8.369, 4.365], [7.707, 9.624, 3.711], [9.316, 8.451, 1.18], [5.462, 8.551, 8.068], [7.918, 10.408, 9.156], [4.818, 4.39, 6.646], [4.017, 5.831, 0.982], [7.997, 7.419, 6.507], [7.468, 1.928, 1.605]], "Zn": [[3.616, 3.246, 9.507], [1.384, 0.491, 8.823], [7.852, 3.242, 7.634], [6.261, 8.341, 0.447]]}}, "run_times": ["r²SCAN response to a field in our DFT code, 4 runs (98 to 101 atoms): 26 to 27 s each on one H100."]}